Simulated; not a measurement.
{"formula": "In2O3", "space_group": "Pbca", "property": "vacancy", "of": {"defect": "O vacancy", "site": ["O", "8c", 0.2058, 0.5246, 0.8753], "charge": 0}, "method": {"name": "r²SCAN supercell, relaxed in a fixed cell", "program": "dft", "known_error": "In 25 pure metals the vacancy's energy was 0.3 eV from the measured one on average and up to 1.1 eV off, and O's in twelve oxides 0.8 eV and up to 1.9; no alloy or metallic compound was checked, and of magnetic compounds only two oxides, whose O vacancies were 0.3 and 0.9 eV too high."}, "notes": ["It is in a supercell of 160 atoms that repeats every 11.4 Å.", "In the compound the chemical potential of O is at most its element's, and wherever it is lower, the vacancy costs less by as much.", "This functional tends to spread electrons that may really be localised, with a distortion and a deep level, and no starting structure was made to localise a single one.", "Only the neutral defect was calculated, though in a crystal with a gap a charged one may cost less.", "An element's sites are numbered in the order in which the structure lists them.", "The remaining notes are on the crystal's structure and ground state.", "A real form can lie above another if it is made at high pressure or temperature. DFT can also misrank two forms, as r²SCAN puts rutile above anatase, and hcp Co above bcc.", "The gap of an oxide of Zn, Cd, In or tetravalent Sn in r²SCAN is often half the real one."], "caution": "Some of these results are doubtful; see the notes after them.", "structure": {"cell": {"a": 5.515, "b": 5.701, "c": 15.948}, "sites": [["In", "8c", 0.0001, 0.2026, 0.0707], ["In", "8c", 0.0025, 0.2432, 0.8182], ["O", "8c", 0.141, 0.1218, 0.2018], ["O", "8c", 0.1468, 0.6588, 0.5523], ["O", "8c", 0.2058, 0.5246, 0.8753]], "relaxed_in": "r²SCAN", "starting_structure": "a calculated one from the Materials Project"}, "values": {"formation_energy_with_its_atom_put_in_its_element_eV": 3.93, "the_same_with_no_atom_moved_eV": 4.18, "element_as": "O₂ molecules", "change_of_net_moment_muB": 0.0}, "ground_state": {"method": "r²SCAN", "program": "dft", "energy_above_hull_meV_per_atom": 32, "magnetic_order": "none"}, "notes_on_the_results": {"notes": ["Of the sites that DFT relaxed, the cheapest is O3.", "Relaxing moves the nearest atoms: 4 In by between 0.17 Å inwards and 0.08 Å outwards.", "The crystal's gap in r²SCAN is 1.70 eV, and the vacancy leaves 2.0 electrons in the conduction band or near it. Electrons or holes crowd the band of so small a cell, and an estimate of that, 0.18 eV, has been taken off the energy. Even so, the vacancy's energy can lie 0.5 eV from a lone one's.", "A learned potential (PET-OMat) gave DFT its first guesses. It also pushed the atoms around this vacancy to look for other minima, and the lowest that it reached in that way led DFT to the same energy as another starting structure. Also relaxed: O2, 0.19 eV higher (its largest move is In's 0.17 Å and its highest filled level lies about 1.6 eV above the valence band); O1, 0.20 eV higher (its largest move is In's 0.11 Å and its highest filled level lies about 1.7 eV above the valence band).", "The remaining notes are on the crystal's structure and ground state.", "The crystal lies 32 meV per atom above another structure of this formula, a measured one (COD 2310009) in space group Ia-3."]}, "run_times": {"this_property": ["Choice of a supercell: 1 s on 16 vCPUs (AMD EPYC).", "The learned potential PET-OMat, relaxations of a supercell with a vacancy (159 atoms, 3 defect positions): 1.7 min on 16 vCPUs (AMD EPYC).", "r²SCAN relaxation in a fixed cell, 6 runs (4 k-points): from 51 s (160 atoms, 4 steps) to 3.4 min (159 atoms, 11 steps) on 16 vCPUs, summing to 11 min.", "r²SCAN single point, 17 runs: from 8 s (40 atoms, 48 k-points) to 3.0 min (159 atoms, 12 k-points) on 16 vCPUs, summing to 30 min.", "r²SCAN single point (40 atoms, 16 k-points): 19 s on 4 vCPUs (Intel Xeon).", "Together these used 11 vCPU-hours.", "Its runs, timed or not, include those on the perfect crystal, but not any shared ones behind its element's energy."]}}